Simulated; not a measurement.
{"formula": "CsHg2Cl4", "space_group": "P-1", "property": "Bader charges", "method": {"name": "r²SCAN+rVV10, with Bader's analysis of the density", "program": "our DFT code", "known_error": "In our tests on over 100 crystals, our DFT code's and VASP's mean charges of an element differed by 0.01 e in the median, and by about 0.3 e at most, in perchlorates, where our DFT code's match a calculation with all the electrons."}, "notes": ["Sites are numbered by element in the order of the structure's list, and are given only where an element's atoms differ by 0.05 e or more.", "A Bader charge is not an oxidation state: in a salt it's usually smaller, and in an alloy it also counts how the atoms share the space.", "Our own script averages the atoms' charges, and gives any maximum of the density on a bond between two like atoms of a non-metal or metalloid to those atoms.", "The values leave out spin–orbit coupling.", "The remaining notes are on the crystal's structure and ground state.", "The gap of a halide in r²SCAN+rVV10 is typically 25 to 35% too narrow, by our tests."], "structure": {"cell": {"a": 6.584, "b": 7.633, "c": 9.336, "alpha": 107.87, "beta": 102.87, "gamma": 97.93}, "sites": [["Cs", "2i", 0.3482, 0.0775, 0.6988], ["Hg", "1a", 0, 0, 0], ["Hg", "1c", 0, 0.5, 0], ["Hg", "2i", 0.2962, 0.4742, 0.4414], ["Cl", "2i", 0.0075, 0.3876, 0.6479], ["Cl", "2i", 0.1774, 0.0811, 0.3233], ["Cl", "2i", 0.2623, 0.8213, 0.9475], ["Cl", "2i", 0.3054, 0.3859, 0.0727]], "relaxed_in": "r²SCAN+rVV10", "starting_structure": "a calculated one from the Alexandria database"}, "values": {"mean_charges_e": {"Cs": 0.88, "Hg": 0.7, "Cl": -0.57}, "charges_of_unlike_sites_e": {"Hg1": 0.89, "Hg2": 0.89, "Hg3": 0.51, "Cl1": -0.58, "Cl2": -0.69, "Cl3": -0.52, "Cl4": -0.48}, "mean_basin_volumes_Å3": {"Cs": 38.5, "Hg": 25.6, "Cl": 30.6}}, "ground_state": {"method": "r²SCAN+rVV10", "program": "our DFT code", "energy_above_hull_meV_per_atom": 58, "magnetic_order": "none"}, "notes_on_the_results": {"notes": ["The remaining notes are on the crystal's structure and ground state.", "The crystal's relaxation began in space group P1 with 14 atoms in the primitive cell, and ended within 0.03 Å of the higher symmetry of space group P-1."]}, "run_times": {"this_property": ["Our DFT code, r²SCAN+rVV10 single point with Bader charges (14 atoms, 112 k-points): 34 s on 16 vCPUs (Intel Xeon)."]}}